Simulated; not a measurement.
{"formula": "Sr2Ni2Zn3", "space_group": "C2/m", "property": "optical response and colour of a metal", "method": {"name": "r²SCAN", "program": "dft", "known_error": "In our tests on 21 metals, its reflectance near 633 nm missed the measured one by 4 percentage points in the median, but by 19 to 28 in copper, TiN and AuAl₂, and in an earlier test by 38 in VN."}, "notes": ["The spectrum is that of independent particles, without local fields or spin–orbit coupling. The free electrons' damping isn't calculated, but taken as 0.1 eV. The transitions between bands are smeared by 0.1 eV, and their lifetimes, which would smooth peaks and dips, are left out.", "A reflectance is a flat surface's at normal incidence, and the colour is that of its mirror reflection in daylight. They and ε are means over polarisations. The film is free-standing and has that mean ε, and the sunlight is AM1.5G. The sphere is far smaller than the wavelength, and a value for a range is a mean over photon energy.", "The lowest plasmon is taken as the first energy at which ε₁ rises through zero with an ε₂ under 2, or under 5 if that zero is sharp. The strongest peak of energy loss can lie far higher. Over 8 eV ε₁ often grazes zero, so the plasmon can be many eV wide, and another zero could have counted. Its energy hasn't been tested against measurement."], "values": {"unscreened_plasma_energy_of_free_electrons_eV": 4.04, "least_unscreened_plasma_energy_over_polarisations_eV": 3.0, "polarisation_of_plasmon_and_onset": "in the direction in which the crystal conducts best", "lowest_plasmon_eV": 10.84, "interband_onset_eV": null, "reflectance_percent": {"450 nm": 47, "550 nm": 53, "633 nm": 56, "650 nm": 56}, "permittivity_at_633_nm": {"ε1": -5.2, "ε2": 13}, "interband_ε2": {"0.5 eV": 83, "0.75 eV": 59, "1 eV": 31, "1.25 eV": 19, "1.5 eV": 14, "2 eV": 12, "3 eV": 9.6, "5 eV": 4.1}, "plasmonic_quality_−ε1/ε2_at_633_nm": 0.41, "colour_CIELAB": {"L*": 78, "a*": 2, "b*": 5, "C*": 5}, "sunlight_absorbed_by_an_opaque_piece_percent": 38, "daylight_through_a_10_nm_film_percent": 37, "width_of_hyperbolic_range_eV": 0.0, "absorption_of_a_small_sphere_in_water_um2_per_um3": {"400 to 700 nm": 23, "700 to 1350 nm": 7.1}, "mean_interband_ε2_from_800_to_2500_nm": 38}, "structure": {"cell": {"a": 10.873, "b": 4.03, "c": 7.344, "beta": 119.86}, "sites": [["Sr", "4i", 0.3662, 0, 0.2369], ["Ni", "4i", 0.3789, 0, 0.8045], ["Zn", "2a", 0, 0, 0], ["Zn", "4i", 0.1637, 0, 0.4266]], "relaxed_in": "r²SCAN", "starting_structure": "a calculated one from the Alexandria database"}, "ground_state": {"method": "r²SCAN", "program": "dft", "energy_above_hull_meV_per_atom": 30, "magnetic_order": "none"}, "notes_on_the_results": {"notes": ["The free electrons' plasma energy is 4.04 eV (4.6 along b, 4.4 at 51° from c and 3.0 at 21° from a). The plasmon is given for light polarised in the direction in which the crystal conducts best. With the transitions between bands, the lowest plasmon lies at 10.84 eV, where that polarisation's ε₁ rises through zero and ε₂, with the free electrons' part, is 0.88.", "For light polarised in the direction in which the crystal conducts best, the ε₂ of the transitions between bands is already over 1 at 0.3 eV, the lowest energy that is looked at, so no onset is given. A clear window, in which it stays under 1 just above the plasmon, is looked for only where the plasmon lies under 5 eV.", "At 633 nm, by axis, ε is −9.4 + 12i along b, −6.1 + 15i at 46° from c and 0.03 + 10i at 16° from a. Depending on the polarisation, the reflectance runs from 43 to 65%, a contrast of 22 points.", "The absorption of a small sphere of it in water has no strong, clear peak between 0.5 and 5 eV, but rises to 104 μm² per μm³ by 5 eV. The sphere's plasmon needs ε₁ near −3.5 and a small ε₂.", "From 3.12 eV to 5.27 eV, ε₁ is negative for one polarisation and positive for another, and that is the widest of several such stretches. But to count as hyperbolic it has to be larger in size than ε₂ in both, and no such range is 0.05 eV wide. Within that stretch it comes nearest at 4.12 eV, where ε is −3.7 + 3.4i along b and 1.2 + 5.8i at 22° from a."]}, "run_times": {"this_property": ["r²SCAN single point with independent-particle optics (7 atoms, 450 k-points, 108 bands, k·p interpolation between the k-points): 1.8 min on 4 vCPUs (AMD EPYC)."]}}